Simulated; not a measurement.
{"series": "X–H → H in one of that atom's back bonds, in a cell of charge −1 (X is the site's own atom), at the dangling bond that H111 leaves in a stack of SiO₂ on Si(001) (model 3), and in stacks of the same bonding, by the channel's share of Ge", "what_changes": "the channel's share of Ge", "about": "These values are gathered from the members' own records, and the series may have further members that aren't given here. A pair of members is compared in the methods that have both. The methods disagree on it if two put it in opposite orders, each by more than any stated margin, and it's otherwise too close to tell if one is within that margin. Signs are counted likewise. A percentage is null where the mean size is within the margin. Agreement between methods doesn't show that they're right.", "quantities": [{"quantity": "the barrier from the start, in eV", "methods_and_checks": [{"for": ["0%: a dangling bond on Si, backed by two Si and one O, with Si"], "about": "Plane-wave PAW DFT, with waves that fade out about a cutoff of 510 eV and end at 561, the one k-point (¼, ¼, ¼) and 0.01 eV of Gaussian smearing. A learned potential proposed each route, and r²SCAN and HSE06 each relaxed its ends and its elastic band, unless a member's note says otherwise. The other hybrids are single points on HSE06's path, and the other functionals on r²SCAN's. Each member has its own lowest route, so the partner atoms can differ, as well as what the series changes. A route has a start and an end. Each is this route's own local minimum, with the reactants or the products side by side, and their lowest form can lie well under it. Against 10 measured activation energies of H₂'s reaction with dangling bonds and of the H's loss, with zero-point terms, HSE06 was 0.35 eV off on average (16% of their size). That missed our marks, but beat predicting no change between like cases. The others' mean misses were: HISS 0.36 eV (17%), r²SCAN 0.39 eV (18%). At the Si and Ge of a channel, its barriers counted from H₂ in the gas were on average 0.33 eV too low (21%), and its energies to free an H atom 0.48 eV too high (18%). Some of the measured barriers count from H₂ dissolved in the oxide, which could move that first error by 0.1 eV (6%) either way. Those are all in Si, SiGe, SiC or SiO₂, and no other material's, passivant's or step's energy was checked. For SiO₂ on Si(001) (model 3), the HSE06 barrier for holes from Si into amorphous SiO₂, as a mean over its interfaces, is 0.69 eV (15%) under the median of 4 laboratories' measurements. For SiO₂ on Si(001) (model 3), the HSE06 barrier for electrons from the valence edge of Si into amorphous SiO₂, as a mean over its interfaces, is 0.55 eV (13%) under the median of 2 laboratories' measurements. On SiO₂ on Si(001) (model 3): The disorder of so small a cell leaves a built-in field of about 0.5 V/nm in the film, in HSE06, which shifts its levels with depth."}, {"for": ["25%: a dangling bond on Si, backed by two Si and one O, with Si₀.₇₅Ge₀.₂₅"], "about": "Plane-wave PAW DFT, with waves that fade out about a cutoff of 510 eV and end at 561, the one k-point (¼, ¼, ¼) and 0.01 eV of Gaussian smearing. A learned potential proposed each route, and r²SCAN and HSE06 each relaxed its ends and its elastic band, unless a member's note says otherwise. The other hybrids are single points on HSE06's path, and the other functionals on r²SCAN's. Each member has its own lowest route, so the partner atoms can differ, as well as what the series changes. A route has a start and an end. Each is this route's own local minimum, with the reactants or the products side by side, and their lowest form can lie well under it. Against 10 measured activation energies of H₂'s reaction with dangling bonds and of the H's loss, with zero-point terms, HSE06 was 0.35 eV off on average (16% of their size). That missed our marks, but beat predicting no change between like cases. The others' mean misses were: HISS 0.36 eV (17%), r²SCAN 0.39 eV (18%). At the Si and Ge of a channel, its barriers counted from H₂ in the gas were on average 0.33 eV too low (21%), and its energies to free an H atom 0.48 eV too high (18%). Some of the measured barriers count from H₂ dissolved in the oxide, which could move that first error by 0.1 eV (6%) either way. Those are all in Si, SiGe, SiC or SiO₂, and no other material's, passivant's or step's energy was checked. On SiO₂ on strained Si₀.₇₅Ge₀.₂₅(001): The disorder of so small a cell leaves a built-in field of about 0.5 V/nm in the film, in HSE06, which shifts its levels with depth. The alloy's order has two planes of pure Si and two of half Ge in turn, which a trend with depth will follow. The three planes beside interface 2 have no Ge."}, {"for": ["50%: a dangling bond on Si, backed by one Ge, one O and one Si, with Si₀.₅Ge₀.₅"], "about": "Plane-wave PAW DFT, with waves that fade out about a cutoff of 510 eV and end at 561, the one k-point (¼, ¼, ¼) and 0.01 eV of Gaussian smearing. A learned potential proposed each route, and r²SCAN and HSE06 each relaxed its ends and its elastic band, unless a member's note says otherwise. The other hybrids are single points on HSE06's path, and the other functionals on r²SCAN's. Each member has its own lowest route, so the partner atoms can differ, as well as what the series changes. A route has a start and an end. Each is this route's own local minimum, with the reactants or the products side by side, and their lowest form can lie well under it. Against 10 measured activation energies of H₂'s reaction with dangling bonds and of the H's loss, with zero-point terms, HSE06 was 0.35 eV off on average (16% of their size). That missed our marks, but beat predicting no change between like cases. The others' mean misses were: HISS 0.36 eV (17%), r²SCAN 0.39 eV (18%). At the Si and Ge of a channel, its barriers counted from H₂ in the gas were on average 0.33 eV too low (21%), and its energies to free an H atom 0.48 eV too high (18%). Some of the measured barriers count from H₂ dissolved in the oxide, which could move that first error by 0.1 eV (6%) either way. Those are all in Si, SiGe, SiC or SiO₂, and no other material's, passivant's or step's energy was checked. For SiO₂ on strained Si₀.₅Ge₀.₅(001), the HSE06 barrier for electrons from Si₀.₅Ge₀.₅ into amorphous SiO₂, as a mean over its interfaces, is 0.70 eV (23%) under one laboratory's measurement. On SiO₂ on strained Si₀.₅Ge₀.₅(001): The disorder of so small a cell leaves a built-in field of about 0.5 V/nm in the film, in HSE06, which shifts its levels with depth."}], "members": [{"member": "0%: a dangling bond on Si, backed by two Si and one O, with Si", "note": "The hybrids' values are single points on r²SCAN's path. In HSE06, HISS and r²SCAN throughout the step a carrier stays in the stack's own bands, or on atoms further from the site, so the reacting atoms have another charge than the cell's, and the energies have no correction.", "HSE06": 1.96, "HISS": 2.17, "r²SCAN": 1.87}, {"member": "25%: a dangling bond on Si, backed by two Si and one O, with Si₀.₇₅Ge₀.₂₅", "note": "The hybrids' values are single points on r²SCAN's path. In HSE06, HISS and r²SCAN throughout the step a carrier stays in the stack's own bands, or on atoms further from the site, so the reacting atoms have another charge than the cell's, and the energies have no correction.", "HSE06": 1.94, "HISS": 2.16, "r²SCAN": 1.85}, {"member": "50%: a dangling bond on Si, backed by one Ge, one O and one Si, with Si₀.₅Ge₀.₅", "note": "The hybrids' values are single points on r²SCAN's path. In HSE06, HISS and r²SCAN throughout the step a carrier stays in the stack's own bands, or on atoms further from the site, so the reacting atoms have another charge than the cell's, and the energies have no correction.", "HSE06": 1.92, "HISS": 2.16, "r²SCAN": 1.83}], "agreement": {"margin": 0.05, "all methods": {"on_each_member's_sign": {"agree": 3, "disagree": 0}, "on_each_pair's_order": {"agree": 0, "disagree": 0, "too_close_to_tell": 3}}, "HISS against HSE06": {"on_each_member's_sign": {"agree": 3, "disagree": 0}, "on_each_pair's_order": {"agree": 0, "disagree": 0, "too_close_to_tell": 3}, "mean_difference": 0.223, "mean_absolute_difference_as_percent_of_the_mean_size": 11.5, "mean_absolute_difference_in_changes_between_members_as_percent_of_their_mean_size": null}, "r²SCAN against HSE06": {"on_each_member's_sign": {"agree": 3, "disagree": 0}, "on_each_pair's_order": {"agree": 0, "disagree": 0, "too_close_to_tell": 3}, "mean_difference": -0.09, "mean_absolute_difference_as_percent_of_the_mean_size": 4.6, "mean_absolute_difference_in_changes_between_members_as_percent_of_their_mean_size": null}}}, {"quantity": "the reverse barrier, in eV", "methods_and_checks": [{"for": ["0%: a dangling bond on Si, backed by two Si and one O, with Si"], "about": "Plane-wave PAW DFT, with waves that fade out about a cutoff of 510 eV and end at 561, the one k-point (¼, ¼, ¼) and 0.01 eV of Gaussian smearing. A learned potential proposed each route, and r²SCAN and HSE06 each relaxed its ends and its elastic band, unless a member's note says otherwise. The other hybrids are single points on HSE06's path, and the other functionals on r²SCAN's. Each member has its own lowest route, so the partner atoms can differ, as well as what the series changes. A route has a start and an end. Each is this route's own local minimum, with the reactants or the products side by side, and their lowest form can lie well under it. Against 10 measured activation energies of H₂'s reaction with dangling bonds and of the H's loss, with zero-point terms, HSE06 was 0.35 eV off on average (16% of their size). That missed our marks, but beat predicting no change between like cases. The others' mean misses were: HISS 0.36 eV (17%), r²SCAN 0.39 eV (18%). At the Si and Ge of a channel, its barriers counted from H₂ in the gas were on average 0.33 eV too low (21%), and its energies to free an H atom 0.48 eV too high (18%). Some of the measured barriers count from H₂ dissolved in the oxide, which could move that first error by 0.1 eV (6%) either way. Those are all in Si, SiGe, SiC or SiO₂, and no other material's, passivant's or step's energy was checked. For SiO₂ on Si(001) (model 3), the HSE06 barrier for holes from Si into amorphous SiO₂, as a mean over its interfaces, is 0.69 eV (15%) under the median of 4 laboratories' measurements. For SiO₂ on Si(001) (model 3), the HSE06 barrier for electrons from the valence edge of Si into amorphous SiO₂, as a mean over its interfaces, is 0.55 eV (13%) under the median of 2 laboratories' measurements. On SiO₂ on Si(001) (model 3): The disorder of so small a cell leaves a built-in field of about 0.5 V/nm in the film, in HSE06, which shifts its levels with depth."}, {"for": ["25%: a dangling bond on Si, backed by two Si and one O, with Si₀.₇₅Ge₀.₂₅"], "about": "Plane-wave PAW DFT, with waves that fade out about a cutoff of 510 eV and end at 561, the one k-point (¼, ¼, ¼) and 0.01 eV of Gaussian smearing. A learned potential proposed each route, and r²SCAN and HSE06 each relaxed its ends and its elastic band, unless a member's note says otherwise. The other hybrids are single points on HSE06's path, and the other functionals on r²SCAN's. Each member has its own lowest route, so the partner atoms can differ, as well as what the series changes. A route has a start and an end. Each is this route's own local minimum, with the reactants or the products side by side, and their lowest form can lie well under it. Against 10 measured activation energies of H₂'s reaction with dangling bonds and of the H's loss, with zero-point terms, HSE06 was 0.35 eV off on average (16% of their size). That missed our marks, but beat predicting no change between like cases. The others' mean misses were: HISS 0.36 eV (17%), r²SCAN 0.39 eV (18%). At the Si and Ge of a channel, its barriers counted from H₂ in the gas were on average 0.33 eV too low (21%), and its energies to free an H atom 0.48 eV too high (18%). Some of the measured barriers count from H₂ dissolved in the oxide, which could move that first error by 0.1 eV (6%) either way. Those are all in Si, SiGe, SiC or SiO₂, and no other material's, passivant's or step's energy was checked. On SiO₂ on strained Si₀.₇₅Ge₀.₂₅(001): The disorder of so small a cell leaves a built-in field of about 0.5 V/nm in the film, in HSE06, which shifts its levels with depth. The alloy's order has two planes of pure Si and two of half Ge in turn, which a trend with depth will follow. The three planes beside interface 2 have no Ge."}, {"for": ["50%: a dangling bond on Si, backed by one Ge, one O and one Si, with Si₀.₅Ge₀.₅"], "about": "Plane-wave PAW DFT, with waves that fade out about a cutoff of 510 eV and end at 561, the one k-point (¼, ¼, ¼) and 0.01 eV of Gaussian smearing. A learned potential proposed each route, and r²SCAN and HSE06 each relaxed its ends and its elastic band, unless a member's note says otherwise. The other hybrids are single points on HSE06's path, and the other functionals on r²SCAN's. Each member has its own lowest route, so the partner atoms can differ, as well as what the series changes. A route has a start and an end. Each is this route's own local minimum, with the reactants or the products side by side, and their lowest form can lie well under it. Against 10 measured activation energies of H₂'s reaction with dangling bonds and of the H's loss, with zero-point terms, HSE06 was 0.35 eV off on average (16% of their size). That missed our marks, but beat predicting no change between like cases. The others' mean misses were: HISS 0.36 eV (17%), r²SCAN 0.39 eV (18%). At the Si and Ge of a channel, its barriers counted from H₂ in the gas were on average 0.33 eV too low (21%), and its energies to free an H atom 0.48 eV too high (18%). Some of the measured barriers count from H₂ dissolved in the oxide, which could move that first error by 0.1 eV (6%) either way. Those are all in Si, SiGe, SiC or SiO₂, and no other material's, passivant's or step's energy was checked. For SiO₂ on strained Si₀.₅Ge₀.₅(001), the HSE06 barrier for electrons from Si₀.₅Ge₀.₅ into amorphous SiO₂, as a mean over its interfaces, is 0.70 eV (23%) under one laboratory's measurement. On SiO₂ on strained Si₀.₅Ge₀.₅(001): The disorder of so small a cell leaves a built-in field of about 0.5 V/nm in the film, in HSE06, which shifts its levels with depth."}], "members": [{"member": "0%: a dangling bond on Si, backed by two Si and one O, with Si", "note": "The hybrids' values are single points on r²SCAN's path. In HSE06, HISS and r²SCAN throughout the step a carrier stays in the stack's own bands, or on atoms further from the site, so the reacting atoms have another charge than the cell's, and the energies have no correction.", "HSE06": 0.07, "HISS": 0.11, "r²SCAN": 0.05}, {"member": "25%: a dangling bond on Si, backed by two Si and one O, with Si₀.₇₅Ge₀.₂₅", "note": "The hybrids' values are single points on r²SCAN's path. In HSE06, HISS and r²SCAN throughout the step a carrier stays in the stack's own bands, or on atoms further from the site, so the reacting atoms have another charge than the cell's, and the energies have no correction.", "HSE06": 0.06, "HISS": 0.1, "r²SCAN": 0.05}, {"member": "50%: a dangling bond on Si, backed by one Ge, one O and one Si, with Si₀.₅Ge₀.₅", "note": "The hybrids' values are single points on r²SCAN's path. In HSE06, HISS and r²SCAN throughout the step a carrier stays in the stack's own bands, or on atoms further from the site, so the reacting atoms have another charge than the cell's, and the energies have no correction.", "HSE06": 0.07, "HISS": 0.12, "r²SCAN": 0.07}], "agreement": {"margin": 0.05, "all methods": {"on_each_member's_sign": {"agree": 1, "disagree": 0, "too_close_to_tell": 2}, "on_each_pair's_order": {"agree": 0, "disagree": 0, "too_close_to_tell": 3}}, "HISS against HSE06": {"on_each_member's_sign": {"agree": 3, "disagree": 0}, "on_each_pair's_order": {"agree": 0, "disagree": 0, "too_close_to_tell": 3}, "mean_difference": 0.0433, "mean_absolute_difference_as_percent_of_the_mean_size": 65.0, "mean_absolute_difference_in_changes_between_members_as_percent_of_their_mean_size": null}, "r²SCAN against HSE06": {"on_each_member's_sign": {"agree": 1, "disagree": 0, "too_close_to_tell": 2}, "on_each_pair's_order": {"agree": 0, "disagree": 0, "too_close_to_tell": 3}, "mean_difference": -0.01, "mean_absolute_difference_as_percent_of_the_mean_size": 15.0, "mean_absolute_difference_in_changes_between_members_as_percent_of_their_mean_size": null}}}, {"quantity": "the reaction energy, in eV", "methods_and_checks": [{"for": ["0%: a dangling bond on Si, backed by two Si and one O, with Si"], "about": "Plane-wave PAW DFT, with waves that fade out about a cutoff of 510 eV and end at 561, the one k-point (¼, ¼, ¼) and 0.01 eV of Gaussian smearing. A learned potential proposed each route, and r²SCAN and HSE06 each relaxed its ends and its elastic band, unless a member's note says otherwise. The other hybrids are single points on HSE06's path, and the other functionals on r²SCAN's. Each member has its own lowest route, so the partner atoms can differ, as well as what the series changes. A route has a start and an end. Each is this route's own local minimum, with the reactants or the products side by side, and their lowest form can lie well under it. Against 10 measured activation energies of H₂'s reaction with dangling bonds and of the H's loss, with zero-point terms, HSE06 was 0.35 eV off on average (16% of their size). That missed our marks, but beat predicting no change between like cases. The others' mean misses were: HISS 0.36 eV (17%), r²SCAN 0.39 eV (18%). At the Si and Ge of a channel, its barriers counted from H₂ in the gas were on average 0.33 eV too low (21%), and its energies to free an H atom 0.48 eV too high (18%). Some of the measured barriers count from H₂ dissolved in the oxide, which could move that first error by 0.1 eV (6%) either way. Those are all in Si, SiGe, SiC or SiO₂, and no other material's, passivant's or step's energy was checked. For SiO₂ on Si(001) (model 3), the HSE06 barrier for holes from Si into amorphous SiO₂, as a mean over its interfaces, is 0.69 eV (15%) under the median of 4 laboratories' measurements. For SiO₂ on Si(001) (model 3), the HSE06 barrier for electrons from the valence edge of Si into amorphous SiO₂, as a mean over its interfaces, is 0.55 eV (13%) under the median of 2 laboratories' measurements. On SiO₂ on Si(001) (model 3): The disorder of so small a cell leaves a built-in field of about 0.5 V/nm in the film, in HSE06, which shifts its levels with depth."}, {"for": ["25%: a dangling bond on Si, backed by two Si and one O, with Si₀.₇₅Ge₀.₂₅"], "about": "Plane-wave PAW DFT, with waves that fade out about a cutoff of 510 eV and end at 561, the one k-point (¼, ¼, ¼) and 0.01 eV of Gaussian smearing. A learned potential proposed each route, and r²SCAN and HSE06 each relaxed its ends and its elastic band, unless a member's note says otherwise. The other hybrids are single points on HSE06's path, and the other functionals on r²SCAN's. Each member has its own lowest route, so the partner atoms can differ, as well as what the series changes. A route has a start and an end. Each is this route's own local minimum, with the reactants or the products side by side, and their lowest form can lie well under it. Against 10 measured activation energies of H₂'s reaction with dangling bonds and of the H's loss, with zero-point terms, HSE06 was 0.35 eV off on average (16% of their size). That missed our marks, but beat predicting no change between like cases. The others' mean misses were: HISS 0.36 eV (17%), r²SCAN 0.39 eV (18%). At the Si and Ge of a channel, its barriers counted from H₂ in the gas were on average 0.33 eV too low (21%), and its energies to free an H atom 0.48 eV too high (18%). Some of the measured barriers count from H₂ dissolved in the oxide, which could move that first error by 0.1 eV (6%) either way. Those are all in Si, SiGe, SiC or SiO₂, and no other material's, passivant's or step's energy was checked. On SiO₂ on strained Si₀.₇₅Ge₀.₂₅(001): The disorder of so small a cell leaves a built-in field of about 0.5 V/nm in the film, in HSE06, which shifts its levels with depth. The alloy's order has two planes of pure Si and two of half Ge in turn, which a trend with depth will follow. The three planes beside interface 2 have no Ge."}, {"for": ["50%: a dangling bond on Si, backed by one Ge, one O and one Si, with Si₀.₅Ge₀.₅"], "about": "Plane-wave PAW DFT, with waves that fade out about a cutoff of 510 eV and end at 561, the one k-point (¼, ¼, ¼) and 0.01 eV of Gaussian smearing. A learned potential proposed each route, and r²SCAN and HSE06 each relaxed its ends and its elastic band, unless a member's note says otherwise. The other hybrids are single points on HSE06's path, and the other functionals on r²SCAN's. Each member has its own lowest route, so the partner atoms can differ, as well as what the series changes. A route has a start and an end. Each is this route's own local minimum, with the reactants or the products side by side, and their lowest form can lie well under it. Against 10 measured activation energies of H₂'s reaction with dangling bonds and of the H's loss, with zero-point terms, HSE06 was 0.35 eV off on average (16% of their size). That missed our marks, but beat predicting no change between like cases. The others' mean misses were: HISS 0.36 eV (17%), r²SCAN 0.39 eV (18%). At the Si and Ge of a channel, its barriers counted from H₂ in the gas were on average 0.33 eV too low (21%), and its energies to free an H atom 0.48 eV too high (18%). Some of the measured barriers count from H₂ dissolved in the oxide, which could move that first error by 0.1 eV (6%) either way. Those are all in Si, SiGe, SiC or SiO₂, and no other material's, passivant's or step's energy was checked. For SiO₂ on strained Si₀.₅Ge₀.₅(001), the HSE06 barrier for electrons from Si₀.₅Ge₀.₅ into amorphous SiO₂, as a mean over its interfaces, is 0.70 eV (23%) under one laboratory's measurement. On SiO₂ on strained Si₀.₅Ge₀.₅(001): The disorder of so small a cell leaves a built-in field of about 0.5 V/nm in the film, in HSE06, which shifts its levels with depth."}], "members": [{"member": "0%: a dangling bond on Si, backed by two Si and one O, with Si", "note": "The hybrids' values are single points on r²SCAN's path. In HSE06, HISS and r²SCAN throughout the step a carrier stays in the stack's own bands, or on atoms further from the site, so the reacting atoms have another charge than the cell's, and the energies have no correction.", "HSE06": 1.89, "HISS": 2.07, "r²SCAN": 1.81}, {"member": "25%: a dangling bond on Si, backed by two Si and one O, with Si₀.₇₅Ge₀.₂₅", "note": "The hybrids' values are single points on r²SCAN's path. In HSE06, HISS and r²SCAN throughout the step a carrier stays in the stack's own bands, or on atoms further from the site, so the reacting atoms have another charge than the cell's, and the energies have no correction.", "HSE06": 1.88, "HISS": 2.06, "r²SCAN": 1.8}, {"member": "50%: a dangling bond on Si, backed by one Ge, one O and one Si, with Si₀.₅Ge₀.₅", "note": "The hybrids' values are single points on r²SCAN's path. In HSE06, HISS and r²SCAN throughout the step a carrier stays in the stack's own bands, or on atoms further from the site, so the reacting atoms have another charge than the cell's, and the energies have no correction.", "HSE06": 1.85, "HISS": 2.04, "r²SCAN": 1.76}], "agreement": {"margin": 0.05, "all methods": {"on_each_member's_sign": {"agree": 3, "disagree": 0}, "on_each_pair's_order": {"agree": 0, "disagree": 0, "too_close_to_tell": 3}}, "HISS against HSE06": {"on_each_member's_sign": {"agree": 3, "disagree": 0}, "on_each_pair's_order": {"agree": 0, "disagree": 0, "too_close_to_tell": 3}, "mean_difference": 0.183, "mean_absolute_difference_as_percent_of_the_mean_size": 9.8, "mean_absolute_difference_in_changes_between_members_as_percent_of_their_mean_size": null}, "r²SCAN against HSE06": {"on_each_member's_sign": {"agree": 3, "disagree": 0}, "on_each_pair's_order": {"agree": 0, "disagree": 0, "too_close_to_tell": 3}, "mean_difference": -0.0833, "mean_absolute_difference_as_percent_of_the_mean_size": 4.4, "mean_absolute_difference_in_changes_between_members_as_percent_of_their_mean_size": null}}}]}